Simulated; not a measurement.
{"formula": "CdNiSnO4", "space_group": "Imma", "property": "relaxed structure and formation energy", "method": {"name": "r²SCAN+U (U = 2.4 eV on Ni)", "program": "dft", "known_error": "On oxides and halides with a U in our tests, it missed measured formation enthalpies by 0.03 eV per atom and volumes by 1% on average. Its competing phases and elements may have used any of our builds. Put on one zero, their energies agreed within 0.13 meV per atom in nine of ten, but about one magnetic run in fifty ended in another state."}, "notes": ["A learned potential took the relaxation's first steps, and DFT finished it. No distortion of lower symmetry was looked for, except any that an order of spins or orbitals brings, so the crystal may be unstable against one.", "The values with spin–orbit coupling rest on a further run, with no atom moved and the spins started along c. All the others leave it out.", "The hull is built from a list of measured and predicted phases of these elements, in the same method. Most of those were relaxed by a learned potential and then loosely by DFT, which in a few left the potential's cell as it was.", "The energies of the metals with a U, and of O₂, F₂ and Cl₂, each have a shift that is fitted to measured formation enthalpies.", "A label such as O1 counts that element's sites, in the structure's order.", "The formation energy is relative to hcp Cd, Ni's fitted energy, grey Sn and O₂'s fitted energy.", "Our list of phases has no other structure of this formula, so none was compared.", "Its gap is called direct or indirect in the zone of the magnetic cell, which is twice as large as the crystal's primitive cell and folds its bands.", "In our tests on oxides of divalent Mn or Ni, the gap in r²SCAN with a U was mostly too narrow, by up to 1.8 eV.", "r²SCAN+U can choose the wrong magnetic order, or give one to a crystal that really has none."], "structure": {"cell": {"a": 6.232, "b": 6.38, "c": 8.86}, "sites": [["Cd", "4e", 0, 0.25, 0.638], ["Ni", "4c", 0.25, 0.25, 0.25], ["Sn", "4a", 0, 0, 0], ["O", "8h", 0, 0.0332, 0.2287], ["O", "8i", 0.2196, 0.25, 0.0091]], "relaxed_in": "r²SCAN+U (U = 2.4 eV on Ni)", "before_relaxation": {"source": "a calculated one from the Alexandria database", "space_group": "Imma", "cell": {"a": 6.311, "b": 6.466, "c": 8.965}, "sites": [["Cd", "4e", 0, 0.25, 0.6393], ["Ni", "4c", 0.25, 0.25, 0.25], ["Sn", "4a", 0, 0, 0], ["O", "8h", 0, 0.0346, 0.229], ["O", "8i", 0.2204, 0.25, 0.0096]]}}, "values": {"formation_energy_eV_per_atom": -1.593, "energy_above_hull_meV_per_atom": 0, "band_gap_eV": 1.08, "gap_is_direct": true, "least_direct_gap_eV": 1.08, "density_g_per_cm3": 6.67, "volume_Å3_per_atom": 12.58, "magnetic_order": "antiferromagnetic", "kind_of_order_is_decided_in_this_method": true, "net_moment_μB_per_formula_unit": 0.0, "formation_energy_with_spin_orbit_eV_per_atom": -1.589, "band_gap_with_spin_orbit_eV": 1.08, "dimensions_of_bonding": 3, "is_polar": false, "nearest_neighbours_Å": {"Sn–O": 2.04, "Ni–O": 2.09, "Cd–O": 2.16}, "neighbours": {"Cd": "4 O (2 at 2.16 and 2 at 2.18 Å) [CdO₄ tetrahedron, angles 107 to 114°]", "Ni": "6 O (4 at 2.09 and 2 at 2.14 Å) [NiO₆ octahedron, angles 81 to 99°]", "Sn": "6 O (2 at 2.04 and 4 at 2.10 Å) [SnO₆ octahedron, angles 81 to 99°]", "O1": "1 Sn at 2.04 Å, 2 Ni at 2.09 Å and 1 Cd at 2.16 Å", "O2": "2 Sn at 2.10 Å, 1 Ni at 2.14 Å and 1 Cd at 2.18 Å"}, "shortest_distances_of_other_pairs_Å": {"Ni–Ni": 3.12, "Ni–Sn": 3.14, "Sn–Sn": 3.19, "Cd–Sn": 3.58, "Cd–Ni": 3.69, "Cd–Cd": 3.69}, "lowest_mixture_of_other_formulas": [{"formula": "Cd2SnO4", "space_group": "Pbam", "share_of_atoms": 0.5, "formation_energy_eV_per_atom": -1.634, "structure_is_from": "the Materials Project"}, {"formula": "NiO", "space_group": "Fm-3m", "share_of_atoms": 0.286, "formation_energy_eV_per_atom": -1.234, "structure_is_from": "the Materials Project"}, {"formula": "SnO2", "space_group": "P4_2/mnm", "share_of_atoms": 0.214, "formation_energy_eV_per_atom": -1.968, "structure_is_from": "the Materials Project"}], "energy_above_that_mixture_meV_per_atom": -2}, "notes_on_the_results": {"notes": ["Through its 4 O, Cd shares corners with 6 Ni and 6 Sn. Through its 6 O, Ni shares edges with 2 Ni and 4 Sn, and corners with 6 Cd. Through its 6 O, Sn shares edges with 4 Ni and 2 Sn, and corners with 6 Cd.", "The relaxed crystal is itself among the listed phases, one from Alexandria.", "Occupations of the d shells' natural orbitals, out of 1 for each spin, with U = 2.4 eV on Ni: Ni, majority 1.00 × 4, 0.99 and minority 1.00 × 2, 0.99, 0.15, 0.13."]}, "run_times": {"relaxation_and_ground_state": ["The learned potential PET-OMat, first guess at the structure, which DFT may not use (14 atoms): 7 s on 4 vCPUs (AMD EPYC).", "r²SCAN+U single point, 12 runs: from 8 s (14 atoms, 45 k-points, light settings) to 31 s (28 atoms, 24 k-points, spin-polarised, light settings) on 4 vCPUs (AMD EPYC), summing to 3.5 min.", "r²SCAN+U single point, 4 runs (spin-polarised): from 11 s (28 atoms, 32 k-points, light settings) to 17 s (28 atoms, 108 k-points) on 16 vCPUs (AMD EPYC), summing to 53 s.", "r²SCAN+U relaxation (14 atoms, 5×5×5 k-mesh, spin-polarised, 5 steps): 11 s on 16 vCPUs (AMD EPYC).", "r²SCAN+U single point with band energies, 3 runs (28 atoms, spin-polarised): from 14 s (24 k-points, bands at 12 k-points) to 41 s (108 k-points, bands at 66 k-points) on 16 vCPUs (AMD EPYC), summing to 73 s.", "r²SCAN+U+SOC single point with band energies (28 atoms, 24 k-points, bands at 12 k-points): 47 s on 16 vCPUs (AMD EPYC).", "Together these used 64 vCPU-minutes."]}}